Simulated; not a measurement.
{"formula": "YPt", "space_group": "Pnma", "property": "relaxed structure and ground state", "method": {"name": "vdW-DF3-opt2", "program": "VASP 6.6.1", "in_general": "The crystal is relaxed with density functional theory in VASP, a plane-wave PAW code, using vdW-DF3-opt2, a nonlocal van der Waals functional, with spin. DFT starts from a learned potential's guess (PET-MAD or PET-OMat) where that lies near the starting structure, and from the starting structure too where the guess goes far. A few collinear magnetic orders are tried wherever a moment survives, and the relaxation keeps the starting symmetry unless such an order lowers it. All this is at 0 K, for perfectly ordered crystals, without zero-point energy, spin–orbit coupling or a Hubbard U. VASP gives the energies, forces and stresses, and our own optimiser moves the atoms and the cell, with the stress corrected for the finite cutoff."}, "values": {"volume_Å3_per_atom": 21.78, "density_g_per_cm3": 10.82, "formation_energy_eV_per_atom": -1.301, "band_gap_eV": 0.0, "magnetic_order": "none"}, "structure": {"cell": {"a": 6.993, "b": 4.495, "c": 5.544}, "sites": [["Y", "4c", 0.1827, 0.25, 0.1412], ["Pt", "4c", 0.0435, 0.25, 0.6556]], "relaxed_in": "vdW-DF3-opt2", "starting_structure": "a calculated one from the Materials Project", "before_relaxation": {"space_group": "Pnma", "cell": {"a": 7.046, "b": 4.514, "c": 5.552}, "sites": [["Y", "4c", 0.182, 0.25, 0.1396], ["Pt", "4c", 0.0428, 0.25, 0.6529]]}}, "notes_on_the_results": {"notes": ["Relaxed YPt: space group Pnma, 8 atoms in the primitive cell, 21.78 Å³ per atom, 10.82 g/cm³", "Neighbours: Y has 7 Pt at 2.86 to 3.01 Å and 8 Y (4 at 3.69, 2 at 3.70 and 2 at 3.75 Å). Pt has 7 Y at 2.86 to 3.01 Å and 2 Pt at 2.90 Å.", "Formation energy: −1.301 eV per atom, from hcp Y (space group P6_3/mmc) and fcc Pt (space group Fm-3m).", "Magnetism: no moments. No lower state came from starting with parallel or opposed spins.", "Band gap (vdW-DF3-opt2): none, so it is a metal. The density of states at the Fermi level, averaged over about 0.1 eV, is 0.59 per eV per atom."]}, "run_times": {"this_calculation": ["VASP, vdW-DF3-opt2 single point, 9 runs (8 atoms): from 85 s (36 k-points, spin-polarised, light settings) to 6.8 min (120 k-points, spin-polarised, light settings) on 16 vCPUs (AMD EPYC), summing to 42 min.", "The learned potential PET-OMat, finite-difference Hessian to precondition DFT's relaxation, 2 runs (8 atoms): 8 to 9 s each on 4 vCPUs (AMD EPYC).", "VASP, vdW-DF3-opt2 relaxation, 2 runs (8 atoms): 10 min (120 k-points, 7 steps) and 21 min (240 k-points, 9 steps) on 16 vCPUs.", "VASP, vdW-DF3-opt2 single point with band energies (8 atoms, 240 k-points, bands at 150 k-points): 5.0 min on 16 vCPUs (AMD EPYC).", "Together these used 21 vCPU-hours."]}}